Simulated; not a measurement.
{"formula": "Rb2MgZnF6", "space_group": "P4/mmm", "property": "effective masses", "method": {"name": "r²SCAN without spin–orbit coupling or phonons, as the bare bands' conductivity masses, averaged over each edge's carriers at 300 K", "program": "The DFT code and BoltzTraP2 26.3.1", "known_error": "In our tests against HSE06 with spin–orbit coupling, r²SCAN's mean masses were 8% off for the electrons of 12 semiconductors and 13% off for the holes of nine, which were mostly too light."}, "notes": ["A carrier's mass is the harmonic mean over directions.", "The distance to the next band is the least at one k-point, among the states within 0.1 eV of the edge.", "The remaining notes are on the crystal's structure and ground state.", "The gap of a halide in r²SCAN is typically 25 to 35% too narrow, by our tests."], "structure": {"cell": {"a": 5.776, "c": 4.083}, "sites": [["Rb", "2e", 0, 0.5, 0.5], ["Mg", "1a", 0, 0, 0], ["Zn", "1c", 0.5, 0.5, 0], ["F", "1b", 0, 0, 0.5], ["F", "1d", 0.5, 0.5, 0.5], ["F", "4j", 0.2472, 0.2472, 0]], "relaxed_in": "r²SCAN", "starting_structure": "a calculated one, made by putting other elements into a structure from the Materials Project or the Crystallography Open Database and relaxing it with the learned potential PET-OMat"}, "values": {"electron_mass_mₑ": 0.54, "electron_masses_by_direction_mₑ": {"in the ab plane": 0.56, "along c": 0.51}, "electron_density_of_states_mass_mₑ": 0.53, "effective_density_of_conduction_states_at_300_K_per_cm3": 9.8e+18, "conduction_bottom_at": "Γ", "distance_to_the_next_conduction_band_eV": 3.6, "hole_mass_mₑ": 2.2, "hole_masses_by_direction_mₑ": {"in the ab plane": 9.4, "along c": 0.89}, "hole_density_of_states_mass_mₑ": 3.6, "effective_density_of_valence_states_at_300_K_per_cm3": 1.7e+20, "valence_top_at": "A", "distance_to_the_next_valence_band_eV": 0.52}, "ground_state": {"method": "r²SCAN", "program": "dft", "energy_above_hull_meV_per_atom": 1, "magnetic_order": "none"}, "run_times": {"this_property": ["r²SCAN single point with band energies, 3 runs (10 atoms, 72 k-points): from 4 s (bands at 48 k-points) to 6 s (bands at 154 k-points) on 4 vCPUs (AMD EPYC), summing to 14 s.", "r²SCAN single point with band energies, 3 runs (10 atoms, 72 k-points): from 6 s (bands at 320 k-points) to 7 s (bands at 248 k-points) on 16 vCPUs (AMD EPYC), summing to 19 s.", "BoltzTraP2, band interpolation and Boltzmann transport (10 atoms, 3 bands, 413 irreducible k-points): 15 s on 4 vCPUs (Intel Xeon).", "Together these used 7.0 vCPU-minutes."]}}